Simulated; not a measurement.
{"formula": "Mn4GaAl5", "space_group": "C2/m", "property": "relaxed structure and formation energy", "method": {"name": "r²SCAN", "program": "dft", "known_error": "On magnetic metals in our tests, it missed measured formation enthalpies by 0.08 eV per atom and volumes by 2% on average. Its competing phases and elements may have used one too. Put on one zero, their energies agreed within 0.13 meV per atom in nine of ten, but about one magnetic run in fifty ended in another state."}, "notes": ["A learned potential took the relaxation's first steps, and DFT finished it. No distortion of lower symmetry was looked for, except any that an order of spins or orbitals brings, so the crystal may be unstable against one.", "The hull is built from a list of measured and predicted phases of these elements, in the same method. Most of those were relaxed by a learned potential and then loosely by DFT, which in a few left the potential's cell as it was.", "In our tests the cohesive energies of 22 transition metals missed by 0.4 eV per atom on average, and a compound carries its elements' errors in proportion.", "The states at the Fermi level are averaged over about 0.1 eV.", "A label such as Mn1 counts that element's sites, in the structure's order.", "Our list of phases has no other structure of this formula, so none was compared.", "r²SCAN can give a metal moments that are too large, or that the real one lacks, and can choose the wrong order.", "r²SCAN's large moments on Mn made several metals' volumes over 5% too large in our tests."], "values": {"formation_energy_eV_per_atom": -0.213, "energy_above_hull_meV_per_atom": 67, "cohesive_energy_eV_per_atom": 3.58, "band_gap_eV": 0.0, "states_at_fermi_level_per_eV_per_atom": 0.42, "unenhanced_sommerfeld_coefficient_mJ_per_K2_per_mol_of_atoms": 0.99, "density_g_per_cm3": 4.66, "volume_Å3_per_atom": 15.13, "magnetic_order": "ferromagnetic", "kind_of_order_is_decided_in_this_method": true, "net_moment_μB_per_formula_unit": 11.49, "dimensions_of_bonding": 3, "is_polar": false, "nearest_neighbours_Å": {"Mn–Ga": 2.54, "Mn–Al": 2.57}, "neighbours": {"Mn1": "7 Al at 2.58 to 2.70 Å, 1 Ga at 2.61 Å and 4 Mn (2 at 2.72 and 2 at 2.77 Å) [cuboctahedron]", "Mn2": "2 Ga at 2.54 Å, 6 Al (3 at 2.57, 1 at 2.59 and 2 at 2.62 Å) and 2 Mn at 2.77 Å", "Ga": "6 Mn (4 at 2.54 and 2 at 2.61 Å) and 6 Al (4 at 2.91 and 2 at 3.11 Å)", "Al1": "6 Mn (4 at 2.57 and 2 at 2.62 Å), 4 Al at 2.87 Å and 2 Ga at 3.11 Å", "Al2": "5 Mn at 2.58 to 2.70 Å, 3 Al (1 at 2.66 and 2 at 2.78 Å) and 2 Ga at 2.91 Å", "Al3": "5 Mn at 2.57 to 2.68 Å and 5 Al (1 at 2.66, 2 at 2.78 and 2 at 2.87 Å)"}, "lowest_mixture_of_other_formulas": [{"formula": "Mn3Al5", "space_group": "I4/mmm", "share_of_atoms": 0.5, "formation_energy_eV_per_atom": -0.283, "structure_is_from": "Alexandria"}, {"formula": "MnAl", "space_group": "P4/mmm", "share_of_atoms": 0.375, "formation_energy_eV_per_atom": -0.324, "structure_is_from": "the Materials Project"}, {"formula": "MnGa4", "space_group": "Im-3m", "share_of_atoms": 0.125, "formation_energy_eV_per_atom": -0.14, "structure_is_from": "the Materials Project"}], "energy_above_that_mixture_meV_per_atom": 67}, "structure": {"cell": {"a": 13.58, "b": 4.027, "c": 6.226, "beta": 117.3}, "sites": [["Mn", "4i", 0.1741, 0, 0.9243], ["Mn", "4i", 0.4837, 0, 0.2291], ["Ga", "2a", 0, 0, 0], ["Al", "2c", 0, 0, 0.5], ["Al", "4i", 0.3274, 0, 0.7882], ["Al", "4i", 0.3317, 0, 0.3653]], "relaxed_in": "r²SCAN", "before_relaxation": {"source": "a calculated one from the Alexandria database", "space_group": "C2/m", "cell": {"a": 13.448, "b": 3.976, "c": 6.169, "beta": 117.27}, "sites": [["Mn", "4i", 0.1755, 0, 0.9257], ["Mn", "4i", 0.4818, 0, 0.2303], ["Ga", "2a", 0, 0, 0], ["Al", "2c", 0, 0, 0.5], ["Al", "4i", 0.3301, 0, 0.7941], ["Al", "4i", 0.3324, 0, 0.3657]]}}, "notes_on_the_results": {"notes": ["The formation energy is relative to antiferromagnetic δ-Mn (lower in r²SCAN than its usual form), α-Ga and fcc Al."]}, "run_times": {"relaxation_and_ground_state": ["The learned potential PET-OMat, first guess at the structure, which DFT may not use (10 atoms): 11 s on 4 vCPUs (AMD EPYC).", "r²SCAN single point, 25 runs (spin-polarised): from 8 s (10 atoms, 64 k-points) to 2.4 min (20 atoms, 288 k-points) on 4 vCPUs, summing to 20 min.", "r²SCAN single point, 5 runs (20 atoms, spin-polarised, light settings): from 3 s (180 k-points) to 3 s (200 k-points) on one H100 GPU, summing to 15 s.", "r²SCAN single point, 2 runs (20 atoms, 180 k-points, spin-polarised, light settings): 8 to 13 s each on 16 vCPUs.", "r²SCAN relaxation, 3 runs (spin-polarised): from 13 s (10 atoms, 288 k-points, 6 steps) to 30 s (20 atoms, 144 k-points, 8 steps) on 16 vCPUs (AMD EPYC), summing to 58 s.", "r²SCAN relaxation (20 atoms, 135 k-points, spin-polarised, 6 steps): 4 s on one H100 GPU.", "r²SCAN single point with band energies (10 atoms, 576 k-points, bands at 414 k-points, spin-polarised): 76 s on 4 vCPUs (Intel Xeon 6975P-C).", "Together these used 1.8 vCPU-hours and 19 s of an H100."]}}